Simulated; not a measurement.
{"series": "H₂ through openings in monolayer 1H-MoSe₂", "what_changes": "the opening", "about": "These values are gathered from the members' own records, and the series may have further members that aren't given here. A pair of members is compared in the methods that have both. The methods disagree on it if two put it in opposite orders, each by more than any stated margin, and it's otherwise too close to tell if one is within that margin. Signs are counted likewise. A percentage is null where the mean size is within the margin. Agreement between methods doesn't show that they're right.", "quantities": [{"quantity": "the lowest unbonded minimum that was found at the opening before any hump of the way through, from above, over the free gas and the empty sheet (negative where it binds), in eV", "methods_and_checks": ["Plane-wave PAW DFT in VASP 6.6.1, on a neutral, free-standing sheet. r²SCAN+rVV10 (in TaS₂ and NbS₂, rev-vdW-DF2) relaxed the minima and paths, which the learned potential PET-MAD-S 1.6 proposed, and the other functionals are single points at its structures. Energies are static, with no zero-point terms. This kind missed four of its five marks against measurements, in r²SCAN+rVV10, one of them only for want of two rates. The barriers out of bilayer silica's cage for Ar, Kr and Xe are 1% under, 11% over and 22% over those that we infer from release temperatures on Ru (Zhong et al., Adv. Funct. Mater. 29, 1806583), so their rise from Ar to Xe is 57% too steep. Ten wells on graphene are 19% deeper in all than values scaled from graphite's, and neon's twice as deep. Three wells' heights are within 4%. Of twelve measured limits on rates through perfect sheets, ten are met, and for two we have no rate. We found no measured barrier for a known vacancy, boundary or hole, so those are unchecked. The search can miss a lower path or minimum. Eight random cases were searched again, harder and from another seed: seven gave the same within 2 meV, and one a top 16% higher. In cells 1.8 times as large, three cases on graphene and h-BN had tops and wells within 7%. The other functionals are at the main one's lattice constant, so part of their spread is strain. In graphene and h-BN, RPBE gains about 0.8 eV for each Å by which the sheet's bonds lengthen in all, which can be most of a low barrier, and rev-vdW-DF2 a third of that. On the chalcogenides that turns the relaxations' noise into up to 0.01 eV, or all of helium's well. "], "members": [{"member": "O in place of one Se of the upper face", "r²SCAN+rVV10": -0.087, "HSE06+D3(BJ)": -0.125, "rev-vdW-DF2": -0.099, "RPBE+D3(0)": -0.112}, {"member": "no defect", "r²SCAN+rVV10": -0.03, "HSE06+D3(BJ)": -0.059, "rev-vdW-DF2": -0.046, "RPBE+D3(0)": -0.06}, {"member": "one Mo vacancy", "r²SCAN+rVV10": -0.035, "HSE06+D3(BJ)": -0.064, "rev-vdW-DF2": -0.045, "RPBE+D3(0)": -0.059}, {"member": "one Se vacancy in the upper face", "r²SCAN+rVV10": -0.072, "HSE06+D3(BJ)": -0.119, "rev-vdW-DF2": -0.076, "RPBE+D3(0)": -0.097}, {"member": "a vacancy of one Mo and three of its Se neighbours (cut from the upper face)", "r²SCAN+rVV10": -0.062, "HSE06+D3(BJ)": -0.104, "rev-vdW-DF2": -0.067, "RPBE+D3(0)": -0.086}], "agreement": {"margin": 0.02, "all methods": {"on_each_member's_sign": {"agree": 5, "disagree": 0}, "on_each_pair's_order": {"agree": 7, "disagree": 0, "too_close_to_tell": 3}}, "HSE06+D3(BJ) against r²SCAN+rVV10": {"on_each_member's_sign": {"agree": 5, "disagree": 0}, "on_each_pair's_order": {"agree": 7, "disagree": 0, "too_close_to_tell": 3}, "mean_difference": -0.037, "mean_absolute_difference_as_percent_of_the_mean_size": 64.7, "mean_absolute_difference_in_changes_between_members_as_percent_of_their_mean_size": 32.5}, "rev-vdW-DF2 against r²SCAN+rVV10": {"on_each_member's_sign": {"agree": 5, "disagree": 0}, "on_each_pair's_order": {"agree": 7, "disagree": 0, "too_close_to_tell": 3}, "mean_difference": -0.0094, "mean_absolute_difference_as_percent_of_the_mean_size": 16.4, "mean_absolute_difference_in_changes_between_members_as_percent_of_their_mean_size": 20.5}, "RPBE+D3(0) against r²SCAN+rVV10": {"on_each_member's_sign": {"agree": 5, "disagree": 0}, "on_each_pair's_order": {"agree": 7, "disagree": 0, "too_close_to_tell": 3}, "mean_difference": -0.0256, "mean_absolute_difference_as_percent_of_the_mean_size": 44.8, "mean_absolute_difference_in_changes_between_members_as_percent_of_their_mean_size": 8.6}}}]}